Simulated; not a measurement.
{"formula": "Sr2CeNpP4", "space_group": "P2/m", "property": "Mössbauer parameters", "of": {"nucleus": "237Np"}, "method": {"name": "r²SCAN+rVV10", "program": "dft", "known_error": "In our tests its isomer shifts missed 6 measured ones by 6 mm/s on average, of a range of 92."}, "notes": ["The parameters are for atoms at rest. They are calculated with harder PAW data than usual. Velocities are for the γ ray of 59.54 keV. The coupling is eQVzz, for the ground level's tabulated quadrupole moment Q of +3886 mb (Stone, IAEA, INDC(NDS)-0833, 2021).", "The isomer shift is against NpAl₂, from the density at the nucleus by a straight line that is fitted to the measured shifts of 6 sites. So few sites, of which only one is in a metal, make the known error itself unsure. The one of Np(VI) was missed by 16 mm/s when it was left out of the fit. We haven't compared this nucleus's calculated couplings with measured ones.", "Spin–orbit coupling is left out, which can move the gradients at and beside Ce and Np. In our tests it moved some heavy elements' by next to nothing, and Bi's in Bi₂Se₃ by over half.", "The gradients are those of the magnetic state, whose order, uneven filling of the orbitals or slight distortion can give a site a gradient or an asymmetry that the structure's symmetry forbids.", "The remaining notes are on the crystal's structure and ground state.", "r²SCAN leaves the 4f electron of trivalent Ce at the Fermi level, which can make an insulator a metal. A partly filled 4f shell has several states in r²SCAN, and a calculation can end in one that is up to 0.1 eV per atom above the lowest.", "A partly filled 5f shell has several states in r²SCAN, and a calculation can end in one that is up to 0.1 eV per atom above the lowest, with another gap and another ranking of the magnetic orders.", "The ground state's moments on neptunium are the spins alone, without the orbital moments that spin–orbit coupling brings. The real moments on neptunium, and their order, may be quite different, or they may vanish.", "r²SCAN+rVV10 can choose the wrong magnetic order, or give one to a crystal that really has none."], "caution": "The crystal's structure or ground state is in some doubt; see the notes after the results.", "values": {"sites": {"Np": {"isomer_shift_mm_per_s": -2, "quadrupole_coupling_mm_per_s": null}}}, "structure": {"cell": {"a": 7.258, "b": 4.181, "c": 7.295, "beta": 109.26}, "sites": [["Sr", "1a", 0, 0, 0], ["Sr", "1e", 0.5, 0.5, 0], ["Ce", "1f", 0, 0.5, 0.5], ["Np", "1g", 0.5, 0, 0.5], ["P", "2m", 0.2422, 0, 0.7169], ["P", "2n", 0.2636, 0.5, 0.2838]], "relaxed_in": "r²SCAN+rVV10", "starting_structure": "a calculated one from the Alexandria database"}, "ground_state": {"method": "r²SCAN+rVV10", "program": "dft", "energy_above_hull_meV_per_atom": 11, "magnetic_order": "antiferromagnetic"}, "notes_on_the_results": {"notes": ["At Np the calculation gives a quadrupole coupling eQVzz of +30.63 mm/s, from Vzz = +15.7 at 53° to its shortest bond (to P) and η = 0.74, with Vzz in 10²¹ V/m².", "No quadrupole coupling is given as a value, since the f shell may be partly filled, and this calculation can't be relied on for which of its orbitals are filled.", "No hyperfine field is given, since at Np it usually comes mostly from the 5f electrons' orbital moment, which needs spin–orbit coupling.", "The remaining notes are on the crystal's structure and ground state.", "At its size, the gap in r²SCAN+rVV10 is typically 20 to 40% too narrow, by our tests, and can be under half the real one.", "Its Ce comes out tetravalent, with no moment, which is doubtful in a compound without N, O, F or Cl: in our tests Ce was trivalent in all 30 such compounds that had a gap and a measured structure, though most of their formulas ask for that. So the real crystal, if it exists, may have moments on Ce, and then a narrower gap or none, whatever the method's usual error."]}, "run_times": {"this_property": ["r²SCAN+rVV10 single point with electric field gradients (16 atoms, 120 k-points, spin-polarised, 800 eV cutoff): 12 min on 16 vCPUs (Intel Xeon)."]}}